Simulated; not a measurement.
{"formula": "Nb2RhZn", "space_group": "P4/mmm", "property": "plasma frequency and Fermi velocity", "method": {"name": "r²SCAN", "program": "The DFT code and BoltzTraP2 26.3.1", "known_error": "In our tests on 28 metals, its plasma frequencies missed the measured ones by 13% in the median and were mostly too high, most of all in the magnets Fe and FeSn, at 1.7 and 2.6 times the measured."}, "notes": ["BoltzTraP2 interpolated the bands from 5049 irreducible k-points. The sums over the Fermi surface are at 300 K, without spin–orbit coupling. The plasma frequency is Drude's, unscreened. All electrons are taken to have one mean free path λ, which isn't calculated. Correlations that make electrons heavier are left out."], "structure": {"cell": {"a": 3.93, "c": 4.05}, "sites": [["Nb", "2e", 0, 0.5, 0.5], ["Rh", "1a", 0, 0, 0], ["Zn", "1c", 0.5, 0.5, 0]], "relaxed_in": "r²SCAN", "starting_structure": "a calculated one from the Alexandria database"}, "values": {"plasma_frequency_eV": 5.89, "rms_fermi_velocity_1e5_m_per_s": 5.49, "resistivity_times_mean_free_path_1e-16_ohm_m2": 8.32, "lowest_plasma_frequency_eV": 5.56, "highest_plasma_frequency_eV": 6.05, "resistivity_times_mean_free_path_along_best_axis_1e-16_ohm_m2": 7.48, "resistivity_times_mean_free_path_along_worst_axis_1e-16_ohm_m2": 10.7}, "ground_state": {"method": "r²SCAN", "program": "dft", "energy_above_hull_meV_per_atom": 92, "magnetic_order": "none"}, "notes_on_the_results": {"notes": ["The plasma frequency is 6.05 eV in the ab plane and 5.56 along c, with a root mean square of 5.89. On their own k-mesh, these sums have 0.69 states per eV and atom at the Fermi level.", "The resistivity times λ is 7.48 × 10⁻¹⁶ Ω m² in the ab plane and 10.7 along c, with a harmonic mean of 8.32."]}, "run_times": {"this_property": ["r²SCAN single point with band energies, 7 runs (4 atoms, 686 k-points): from 13 s (bands at 120 k-points) to 28 s (bands at 720 k-points) on 4 vCPUs (Intel Xeon), summing to 2.2 min.", "r²SCAN single point with band energies, 3 runs (4 atoms, 686 k-points): from 11 s (bands at 2,524 k-points) to 14 s (bands at 2,525 k-points) on 16 vCPUs (Intel Xeon), summing to 39 s.", "BoltzTraP2, band interpolation and Boltzmann transport, 4 runs (4 atoms, 5 bands): from 9 s (120 irreducible k-points) to 37 s (1,950 irreducible k-points) on 4 vCPUs (AMD EPYC), summing to 74 s.", "BoltzTraP2, band interpolation and Boltzmann transport (4 atoms, 5 bands, 5,049 irreducible k-points): 2.0 min on 32 vCPUs (AMD EPYC).", "Together these used 88 vCPU-minutes."]}}